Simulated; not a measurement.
{"formula": "Ag7In2Ga2", "space_group": "C2/m", "property": "relaxed structure and formation energy", "method": {"name": "r²SCAN", "program": "dft", "known_error": "On alloys and other crystals with few anions or none in our tests, it missed measured formation enthalpies by 0.05 eV per atom and volumes by 1.5% on average. Its competing phases and elements may have used any of our builds. Put on one zero, their energies agreed within 0.13 meV per atom in nine of ten, but about one magnetic run in fifty ended in another state."}, "notes": ["A learned potential took the relaxation's first steps, and DFT finished it. No distortion of lower symmetry was looked for, except any that an order of spins or orbitals brings, so the crystal may be unstable against one.", "The hull is built from a list of measured and predicted phases of these elements, in the same method. Most of those were relaxed by a learned potential and then loosely by DFT, which in a few left the potential's cell as it was.", "In our tests the cohesive energies of 22 transition metals missed by 0.4 eV per atom on average, and a compound carries its elements' errors in proportion.", "The states at the Fermi level are averaged over about 0.1 eV.", "A label such as Ag1 counts that element's sites, in the structure's order.", "The formation energy is relative to fcc Ag, tetragonal In and α-Ga.", "Our list of phases has no other structure of this formula, so none was compared."], "structure": {"cell": {"a": 5.627, "b": 9.706, "c": 7.593, "beta": 94.95}, "sites": [["Ag", "2a", 0, 0, 0], ["Ag", "4i", 0.4722, 0, 0.1826], ["Ag", "8j", 0.1983, 0.2459, 0.1762], ["In", "4h", 0, 0.3298, 0.5], ["Ga", "4i", 0.05, 0, 0.6647]], "relaxed_in": "r²SCAN", "before_relaxation": {"source": "a calculated one from the Alexandria database", "space_group": "C2/m", "cell": {"a": 5.808, "b": 9.888, "c": 7.529, "beta": 96.11}, "sites": [["Ag", "2a", 0, 0, 0], ["Ag", "4i", 0.4545, 0, 0.1847], ["Ag", "8j", 0.1839, 0.2485, 0.1737], ["In", "4h", 0, 0.3253, 0.5], ["Ga", "4i", 0.0795, 0, 0.6637]]}}, "values": {"formation_energy_eV_per_atom": 0.024, "energy_above_hull_meV_per_atom": 65, "cohesive_energy_eV_per_atom": 2.75, "band_gap_eV": 0.0, "states_at_fermi_level_per_eV_per_atom": 0.3, "unenhanced_sommerfeld_coefficient_mJ_per_K2_per_mol_of_atoms": 0.71, "density_g_per_cm3": 9.04, "volume_Å3_per_atom": 18.78, "magnetic_order": "none", "dimensions_of_bonding": 3, "is_polar": false, "nearest_neighbours_Å": {"Ga–Ga": 2.52, "Ag–Ga": 2.59, "Ag–Ag": 2.78, "Ag–In": 2.9}, "neighbours": {"Ag1": "2 Ga at 2.59 Å (180° apart) and 12 Ag (6 at 2.89 to 2.91 and 6 at 3.34 to 3.38 Å)", "Ag2": "6 Ag at 2.78 to 2.89 Å, 2 Ga at 2.83 and 3.25 Å and 2 In at 2.92 Å", "Ag3": "8 Ag (6 at 2.78 to 2.91 and 2 at 3.33 to 3.34 Å), 2 In at 2.90 and 2.96 Å and 2 Ga at 3.04 and 3.07 Å", "In": "6 Ag (2 at 2.90, 2 at 2.92 and 2 at 2.96 Å), 3 In (2 at 3.21 and 1 at 3.30 Å) and 4 Ga (2 at 3.35 and 2 at 3.44 Å)", "Ga": "1 Ga at 2.52 Å, 7 Ag at 2.59 to 3.25 Å and 4 In (2 at 3.35 and 2 at 3.44 Å)"}, "lowest_mixture_of_other_formulas": [{"formula": "Ag3In", "space_group": "Pmmn", "share_of_atoms": 0.727, "formation_energy_eV_per_atom": -0.054, "structure_is_by_analogy": true}, {"formula": "Ga", "share_of_atoms": 0.151}, {"formula": "Ag3Ga", "space_group": "R3", "share_of_atoms": 0.121, "formation_energy_eV_per_atom": -0.014, "structure_is_by_analogy": true}], "energy_above_that_mixture_meV_per_atom": 65}, "notes_on_the_results": {"notes": ["No lower state came from starting with parallel spins."]}, "run_times": {"relaxation_and_ground_state": ["The learned potential PET-MAD, first guess at the structure, which DFT may not use (11 atoms): 13 s on 4 vCPUs (AMD EPYC).", "r²SCAN single point, 2 runs (11 atoms): 20 s (160 k-points, light settings) and 34 s (45 k-points, spin-polarised) on 4 vCPUs (Intel Xeon).", "r²SCAN single point, 3 runs (11 atoms): from 5 s (160 k-points, spin-polarised, light settings) to 17 s (432 k-points) on 16 vCPUs, summing to 27 s.", "r²SCAN relaxation, 2 runs (11 atoms, 6 steps): 11 s (192 k-points) and 22 s (432 k-points) on 16 vCPUs (Intel Xeon).", "r²SCAN single point with band energies (11 atoms, 245 k-points, bands at 330 k-points): 29 s on 16 vCPUs (Intel Xeon).", "Together these used 28 vCPU-minutes."]}}